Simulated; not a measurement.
{"formula": "La3IrSn2", "space_group": "Pnma", "property": "Mössbauer parameters", "of": {"nucleus": "119Sn"}, "method": {"name": "r²SCAN", "program": "dft", "known_error": "In our tests its isomer shifts missed 27 measured ones by 0.12 mm/s on average, and its splittings were typically a quarter off, and too large for tin(II)."}, "notes": ["The parameters are for atoms at rest. Velocities are for the γ ray of 23.87 keV. The splitting has the sign of eQVzz, for the excited level's tabulated quadrupole moment Q of −132 mb (Stone, IAEA, INDC(NDS)-0833, 2021). A site's number counts its element's sites in the structure's order.", "The isomer shift is against CaSnO₃ or SnO₂, from the density at the nucleus by a straight line that is fitted to the measured shifts of 27 sites. How well it ranks similar crystals hasn't been tested.", "Spin–orbit coupling is left out, which can move the gradients at and beside Ir and Sn. In our tests it moved some heavy elements' by next to nothing, and Bi's in Bi₂Se₃ by over half.", "Where the asymmetry is near 1, the signs and Vzz's axis say little."], "caution": "The crystal's structure or ground state is in some doubt; see the notes after the results.", "structure": {"cell": {"a": 12.978, "b": 4.657, "c": 11.957}, "sites": [["La", "4c", 0.057, 0.25, 0.1265], ["La", "4c", 0.2392, 0.25, 0.7967], ["La", "4c", 0.3834, 0.25, 0.0473], ["Ir", "4c", 0.1212, 0.25, 0.3621], ["Sn", "4c", 0.3015, 0.25, 0.4968], ["Sn", "4c", 0.4945, 0.25, 0.8053]], "relaxed_in": "r²SCAN", "starting_structure": "a calculated one from the Alexandria database"}, "values": {"sites": {"Sn1": {"isomer_shift_mm_per_s": 1.85, "quadrupole_splitting_mm_per_s": -0.64, "Vzz_1e21_V_per_m2": 6.72, "asymmetry": 0.96, "Vzz_axis": "at 24° to its shortest bond (to Ir)"}, "Sn2": {"isomer_shift_mm_per_s": 1.88, "quadrupole_splitting_mm_per_s": -0.66, "Vzz_1e21_V_per_m2": 7.5, "asymmetry": 0.58, "Vzz_axis": "along b"}}, "mean_isomer_shift_mm_per_s": 1.86}, "ground_state": {"method": "r²SCAN", "program": "dft", "energy_above_hull_meV_per_atom": 0, "magnetic_order": "none"}, "notes_on_the_results": {"notes": ["By Löwdin's projections, Sn1's valence shell holds 1.40 s and 3.17 p electrons, of which the p orbital along the axis of Vzz holds 0.99 electrons, and the two across it 1.09 each on average; Sn2's valence shell holds 1.37 s and 3.07 p electrons, of which the p orbital along the axis of Vzz holds 0.96 electrons, and the two across it 1.06 each on average. These counts move charge from anions to cations, so they compare only between sites with like neighbours, and to about 0.03 electron. In our tests an imbalance of under 0.2 electron followed the gradient poorly. In a few test crystals an s electron was worth about +3.6 mm/s of shift, and a p electron −0.4.", "The remaining notes are on the crystal's structure and ground state.", "The ground state's bands, in r²SCAN, touch or overlap only slightly, and that functional can close a real gap."]}, "run_times": {"this_property": ["r²SCAN single point with electric field gradients, 2 runs (24 atoms): 48 s (126 k-points) and 81 s (264 k-points) on 16 vCPUs (Intel Xeon).", "r²SCAN single point (24 atoms, 126 k-points): 82 s on 16 vCPUs (Intel Xeon).", "Together these used 56 vCPU-minutes."]}}